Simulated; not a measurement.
{"formula": "BP3N6", "space_group": "P2_1/c", "property": "elastic stiffness", "method": {"name": "r²SCAN, from the stresses under strains of about 1% with the atoms relaxed, at 0 K", "program": "dft", "known_error": "In our tests of r²SCAN on semiconductors and insulators without moments, the bulk modulus was typically 6% from the measured one (167 crystals), and the shear modulus 4%, mostly too high (57)."}, "notes": ["The constants are the independent ones, in Voigt's notation, with x along a and y in the plane of a and b.", "The first three moduli are a polycrystal's, as Hill's means of Reuss's and Voigt's bounds, and they give the sound speeds and the Debye temperature. The hydrostatic bulk modulus is a single crystal's, in the limit of zero pressure. The minimum conductivity is Cahill's estimate of what vibrations alone would carry in the same solid fully disordered, at high temperature, and isn't the crystal's.", "An elastically stable crystal can still have unstable vibrations.", "The remaining notes are on the crystal's structure and ground state.", "The gap in r²SCAN is typically 20 to 30% too narrow, by our tests."], "values": {"bulk_modulus_GPa": 188, "shear_modulus_GPa": 146, "young_modulus_GPa": 347, "poisson_ratio": 0.19, "elastically_stable": true, "elastic_constants_GPa": {"C11": 405, "C12": 51.8, "C13": 134, "C22": 443, "C23": 61.2, "C33": 353, "C44": 144, "C55": 164, "C66": 132, "C15": -14.0, "C25": -1.8, "C35": -6.5, "C46": 46.1}, "density_g_per_cm3": 3.26, "hydrostatic_bulk_modulus_GPa": 188, "bulk_modulus_bounds_GPa": [188, 188], "shear_modulus_bounds_GPa": [140, 152], "universal_anisotropy_index": 0.44, "bulk_over_shear_modulus": 1.29, "young_moduli_along_x_y_z_GPa": [351, 430, 303], "linear_compressibilities_along_x_y_z_per_TPa": [1.61, 1.81, 1.91], "longitudinal_sound_speed_km_per_s": 10.8, "transverse_sound_speed_km_per_s": 6.69, "mean_sound_speed_km_per_s": 7.38, "debye_temperature_K": 1034, "minimum_lattice_thermal_conductivity_W_per_m_K": 3.0}, "structure": {"cell": {"a": 5.045, "b": 4.551, "c": 17.39, "beta": 106.4}, "sites": [["B", "4e", 0.2147, 0.0911, 0.3766], ["P", "4e", 0.0441, 0.0947, 0.2058], ["P", "4e", 0.2157, 0.6133, 0.036], ["P", "4e", 0.4602, 0.0888, 0.1181], ["N", "4e", 0.0548, 0.5543, 0.7946], ["N", "4e", 0.0757, 0.0154, 0.443], ["N", "4e", 0.2255, 0.068, 0.8578], ["N", "4e", 0.2878, 0.5559, 0.5372], ["N", "4e", 0.3298, 0.0498, 0.1902], ["N", "4e", 0.4909, 0.0566, 0.5947]], "relaxed_in": "r²SCAN", "starting_structure": "a calculated one from the Open Quantum Materials Database"}, "ground_state": {"method": "r²SCAN", "program": "dft", "energy_above_hull_meV_per_atom": 11, "magnetic_order": "none"}, "run_times": {"this_property": ["r²SCAN relaxation in a fixed cell for the elastic constants, 9 runs (40 atoms, 50 k-points): from 16 s (4 steps) to 28 s (6 steps) on 16 vCPUs (AMD EPYC), summing to 3.3 min."]}}